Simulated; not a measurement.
{"formula": "YAuBi2", "space_group": "I4/mmm", "property": "electric field gradients and quadrupole couplings", "method": {"name": "r²SCAN+rVV10", "program": "dft", "known_error": "These runs use's own PAW data, which differ from the ground state's."}, "notes": ["Spin–orbit coupling is left out, which can move the gradients at and beside Au and Bi. In our tests it moved some heavy elements' by next to nothing, and Bi's in Bi₂Se₃ by over half."], "caution": "Some of these results are doubtful; see the notes after them.", "structure": {"cell": {"a": 4.577, "c": 19.734}, "sites": [["Y", "4e", 0, 0, 0.1369], ["Au", "4d", 0, 0.5, 0.25], ["Bi", "4c", 0, 0.5, 0], ["Bi", "4e", 0, 0, 0.3466]], "relaxed_in": "r²SCAN+rVV10", "starting_structure": "a calculated one from the Alexandria database"}, "values": {"sites": {"Y": {"Vzz_1e21_V_per_m2": -0.52, "asymmetry": 0.0}, "Au": {"Vzz_1e21_V_per_m2": -4.25, "asymmetry": 0.0, "isotope": "197Au", "quadrupole_coupling_size_MHz": 56.2, "highest_NQR_line_MHz": 28.1}, "Bi1": {"Vzz_1e21_V_per_m2": -55.5, "asymmetry": 0.6, "Vzz_axis": "along c", "isotope": "209Bi", "quadrupole_coupling_size_MHz": 566, "highest_NQR_line_MHz": 91.6}, "Bi2": {"Vzz_1e21_V_per_m2": 50.1, "asymmetry": 0.0, "Vzz_axis": "along c", "isotope": "209Bi", "quadrupole_coupling_size_MHz": 511, "highest_NQR_line_MHz": 85.2}}}, "ground_state": {"method": "r²SCAN+rVV10", "program": "dft", "energy_above_hull_meV_per_atom": 85, "magnetic_order": "none"}, "notes_on_the_results": {"notes": ["The gradients are for atoms at rest. Vzz is the tensor's principal value of largest size. A coupling is the size of eQVzz/h, for the isotope's tabulated quadrupole moment Q (Stone, IAEA, INDC(NDS)-0833, 2021, and for Bi arXiv:2503.19488). A site's number counts its element's sites in the structure's order.", "By Löwdin's projections in the DFT code, Bi1's p orbital along the axis of Vzz holds 1.32 electrons, and the two across it 1.02 each on average; Bi2's p orbital along the axis of Vzz holds 1.08 electrons, and the two across it 1.24 each on average. These counts move charge from anions to cations, so they compare only between sites with like neighbours, and to about 0.03 electron. In our tests such counts followed large changes of a gradient, but not always those of about 10%.", "The gradient at Au is less sure than the known error says. Those of linear gold(I) were 11 to 38% too small, and those of square-planar gold(III) up to 1.9 mm/s off, most of all where the measured one is near zero.", "At Y and Au, a coarser mesh of k-points may change the gradient by up to a quarter, or by 0.04 × 10²¹ V/m² where it is small.", "The remaining notes are on the crystal's structure and ground state.", "Another structure of this formula, one built by analogy in space group P4/nmm, lies 22 meV per atom below the crystal."]}, "run_times": {"this_property": ["r²SCAN+rVV10 single point with electric field gradients (8 atoms, 1,944 k-points): 1.7 min on 4 vCPUs (Intel Xeon).", "r²SCAN+rVV10 single point with electric field gradients on a coarser k-mesh as a check (8 atoms, 1,125 k-points): 71 s on 4 vCPUs (Intel Xeon).", "r²SCAN+rVV10 single point (8 atoms, 512 k-points): 54 s on 4 vCPUs (Intel Xeon).", "Together these used 15 vCPU-minutes."]}}